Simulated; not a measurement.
{"formula": "Ba3Sr3Au4", "space_group": "Amm2", "property": "optical response and colour of a metal", "method": {"name": "r²SCAN", "program": "dft", "known_error": "In our tests on 21 metals, its reflectance near 633 nm missed the measured one by 4 percentage points in the median, but by 19 to 28 in copper, TiN and AuAl₂, and in an earlier test by 38 in VN."}, "notes": ["The spectrum is that of independent particles, without local fields or spin–orbit coupling. The free electrons' damping isn't calculated, but taken as 0.1 eV. The transitions between bands are smeared by 0.1 eV, and their lifetimes, which would smooth peaks and dips, are left out.", "A reflectance is a flat surface's at normal incidence, and the colour is that of its mirror reflection in daylight. They and ε are means over polarisations. The film is free-standing and has that mean ε, and the sunlight is AM1.5G. The sphere is far smaller than the wavelength, and a value for a range is a mean over photon energy.", "r²SCAN puts the filled d bands of Au too high, so any transitions from them begin too low, in a true metal by some tenths of an eV.", "The lowest plasmon is taken as the first energy at which ε₁ rises through zero with an ε₂ under 2, or under 5 if that zero is sharp. The strongest peak of energy loss can lie far higher."], "structure": {"cell": {"a": 4.62, "b": 12.209, "c": 12.419}, "sites": [["Ba", "2a", 0, 0, 0], ["Ba", "4d", 0, 0.158, 0.3478], ["Sr", "2a", 0, 0, 0.6882], ["Sr", "4e", 0.5, 0.2476, 0.5982], ["Au", "2b", 0.5, 0, 0.2029], ["Au", "2b", 0.5, 0, 0.497], ["Au", "4e", 0.5, 0.1339, 0.8423]], "relaxed_in": "r²SCAN", "starting_structure": "a calculated one from the Alexandria database"}, "values": {"unscreened_plasma_energy_of_free_electrons_eV": 2.2, "least_unscreened_plasma_energy_over_polarisations_eV": 1.98, "polarisation_of_plasmon_and_onset": "along a", "lowest_plasmon_eV": 3.13, "interband_onset_eV": null, "width_of_clear_window_above_plasmon_eV": 0.0, "reflectance_percent": {"450 nm": 59, "550 nm": 66, "633 nm": 63, "650 nm": 64}, "permittivity_at_633_nm": {"ε1": -7.9, "ε2": 9.9}, "interband_ε2": {"0.5 eV": 58, "0.75 eV": 47, "1 eV": 39, "1.25 eV": 24, "1.5 eV": 17, "2 eV": 9.6, "3 eV": 1.8, "5 eV": 4.9}, "plasmonic_quality_−ε1/ε2_at_633_nm": 0.79, "colour_CIELAB": {"L*": 85, "a*": -4, "b*": 7, "C*": 8}, "sunlight_absorbed_by_an_opaque_piece_percent": 37, "daylight_through_a_10_nm_film_percent": 48, "width_of_hyperbolic_range_eV": 0.0, "absorption_of_a_small_sphere_in_water_um2_per_um3": {"400 to 700 nm": 54, "700 to 1350 nm": 6.2}, "mean_interband_ε2_from_800_to_2500_nm": 36}, "ground_state": {"method": "r²SCAN", "program": "dft", "energy_above_hull_meV_per_atom": 21, "magnetic_order": "none"}, "notes_on_the_results": {"notes": ["The free electrons' plasma energy is 2.20 eV (2.4 along a, 2.2 along b and 2.0 along c). The plasmon is given for light polarised along a, where the crystal conducts best. With the transitions between bands, the lowest plasmon lies at 3.13 eV, where that polarisation's ε₁ rises through zero and ε₂, with the free electrons' part, is 1.4. By axis, the lowest plasmons are: 3.13 eV along a, 4.43 eV (a zero at 0.37 eV is too damped) along b and 3.21 eV (a zero at 0.28 eV is too damped) along c.", "Up to 8 eV, the mean ε₂ of the transitions between bands has a local peak of 6.7 at 5.3 eV. For light polarised along a, the ε₂ of the transitions between bands is already over 1 at 0.3 eV, the lowest energy that is looked at, so no onset is given. It is over 1 at the plasmon, so no clear window, in which it would stay under 1, opens there.", "At 633 nm, depending on the polarisation, it reflects 67% along a, 61% along b and 62% along c, a contrast of 7 points by the unrounded values.", "Between 0.5 and 5 eV, a small sphere of it in water absorbs with its most prominent peak at 2.78 eV, where its cross-section for each volume is 121 μm² per μm³ and ε is −3.3 + 2.0i for the polarisation that absorbs most. The sphere's plasmon needs ε₁ near −3.5 and a small ε₂.", "From 0.3 eV, the lowest energy that is looked at, to 0.82 eV, ε₁ is negative for one polarisation and positive for another, and that is the widest of several such stretches. But to count as hyperbolic it has to be larger in size than ε₂ in both, and no such range is 0.05 eV wide. Within that stretch it comes nearest at 0.38 eV, where ε is −16 + 80i along a, 3.1 + 54i along b and 14 + 72i along c."]}, "run_times": {"this_property": ["r²SCAN single point with independent-particle optics (10 atoms, 180 k-points, 45-point k-mesh for the optics, 192 bands, k·p interpolation between the k-points): 2.1 min on 4 vCPUs (AMD EPYC)."]}}